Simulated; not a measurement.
{"formula": "CaTiO3", "space_group": "Pm-3m", "property": "elastic stiffness", "method": {"name": "r²SCAN, from the stresses under strains of about 1% with the atoms relaxed, at 0 K", "program": "dft", "known_error": "In our tests of r²SCAN on semiconductors and insulators without moments, the bulk modulus was typically 6% from the measured one (167 crystals), and the shear modulus 4%, mostly too high (57)."}, "notes": ["The constants are the independent ones, in Voigt's notation.", "The first three moduli are a polycrystal's, as Hill's means of Reuss's and Voigt's bounds, and they give the sound speeds and the Debye temperature. The hydrostatic bulk modulus is a single crystal's, in the limit of zero pressure. The minimum conductivity is Cahill's estimate of what vibrations alone would carry in the same solid fully disordered, at high temperature, and isn't the crystal's.", "An elastically stable crystal can still have unstable vibrations.", "The remaining notes are on the crystal's structure and ground state.", "The gap in r²SCAN is typically 20 to 30% too narrow, by our tests."], "structure": {"cell": {"a": 3.852}, "sites": [["Ca", "1a", 0, 0, 0], ["Ti", "1b", 0.5, 0.5, 0.5], ["O", "3c", 0, 0.5, 0.5]], "relaxed_in": "r²SCAN", "starting_structure": "a calculated one from the Materials Project"}, "values": {"bulk_modulus_GPa": 195, "shear_modulus_GPa": 117, "young_modulus_GPa": 292, "poisson_ratio": 0.25, "elastically_stable": true, "elastic_constants_GPa": {"C11": 373, "C12": 106, "C44": 106}, "density_g_per_cm3": 3.95, "hydrostatic_bulk_modulus_GPa": 195, "bulk_modulus_bounds_GPa": [195, 195], "shear_modulus_bounds_GPa": [116, 117], "universal_anisotropy_index": 0.06, "bulk_over_shear_modulus": 1.67, "young_moduli_along_x_y_z_GPa": [326, 326, 326], "linear_compressibilities_along_x_y_z_per_TPa": [1.71, 1.71, 1.71], "longitudinal_sound_speed_km_per_s": 9.42, "transverse_sound_speed_km_per_s": 5.43, "mean_sound_speed_km_per_s": 6.03, "debye_temperature_K": 797, "minimum_lattice_thermal_conductivity_W_per_m_K": 2.2}, "measured": ["Measured on CaTiO3 (Pnma): Debye temperature 750 K.", "Measured on CaTiO3 (perovskite, Pnma): Debye temperature 750 K (from elastic constants, from room-temperature mean sound velocity).", "Measured on CaTiO3 (Pnma): Debye temperature 750 K (calorimetric, from low-temperature heat capacity).", "Measured on CaTiO3 (perovskite, Pnma): Poisson's ratio 0.25.", "Measured on CaTiO3 (perovskite, Pnma): bulk modulus 177 GPa (adiabatic aggregate value).", "Measured on CaTiO3 (Pnma): bulk modulus 175 GPa (ultrasonic interferometry).", "Measured on CaTiO3 (monoclinic): density 4.02 g/cm³.", "Measured on CaTiO3 (Pnma): density 4.1 g/cm³ (293 K).", "Measured on CaTiO3 (perovskite, orthorhombic Pbnm, Pnma): density 4.044 g/cm³ (from unit cell).", "Measured on CaTiO3 (perovskite, Pnma): longitudinal speed of sound 8.84 km/s (isotropic aggregate).", "Measured on CaTiO3 (perovskite, Pnma): shear modulus 104 GPa (isotropic aggregate value).", "Measured on CaTiO3 (perovskite, Pnma): shear modulus 104 GPa.", "Measured on CaTiO3 (perovskite, Pnma): transverse speed of sound 5.07 km/s (isotropic aggregate).", "Measured on CaTiO3 (perovskite, Pnma): transverse speed of sound 5.07 km/s (isotropic aggregate value).", "Measured on CaTiO3 (orthorhombic, Pnma): transverse speed of sound 5.07 km/s (polycrystal)."], "ground_state": {"method": "r²SCAN", "program": "dft", "energy_above_hull_meV_per_atom": 66, "magnetic_order": "none"}, "notes_on_the_results": {"notes": ["The remaining notes are on the crystal's structure and ground state.", "The crystal lies 66 meV per atom above another structure of this formula, a measured one (COD 1567488) in space group Pnma."]}, "run_times": {"this_property": ["r²SCAN relaxation in a fixed cell for the elastic constants, 2 runs (5 atoms, 500 k-points, 1 step): 6 to 8 s each on 4 vCPUs (Intel Xeon)."]}}